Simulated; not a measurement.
{"material": "β-Al₁.₂₅In₀.₅Ga₀.₂₅O₃/β-Al₀.₇₅Ga₁.₂₅O₃ on β-Ga₂O₃(010)", "family": "junctions of β-Ga₂O₃'s alloys", "design": {"substrate": "beta-Ga2O3", "face": "010", "first": "beta-Al1.25In0.5Ga0.25O3", "second": "beta-Al0.75Ga1.25O3"}, "junction": "β-Al₁.₂₅In₀.₅Ga₀.₂₅O₃/β-Al₀.₇₅Ga₁.₂₅O₃ on β-Ga₂O₃(010)", "structure": "β-gallia", "substrate": "β-Ga₂O₃", "face": "(010)", "method": {"program": "dft", "version": "0.2.0 for most permittivities and relaxations of superlattices", "settings": "PAW at 520 eV. Each layer is relaxed in r²SCAN as a strained bulk crystal. Its band edges are those of a dielectric-dependent hybrid, which is PBE0 with its share of exact exchange set once to the inverse of the layer's electronic permittivity in r²SCAN. r²SCAN adds the shifts from a finer k-mesh and from spin–orbit coupling. The potentials at the atoms of an r²SCAN superlattice line up the two layers, whose middles are held while the interfaces relax, and the barriers are the mean of its two interfaces'."}, "check_against_measurements": {"summary": "The barrier for electrons was compared with 10 measured junctions of β-(Al,Ga)₂O₃ on β-Ga₂O₃ (Bhuiyan et al., 2020, 2021 and 2023; Wakabayashi et al., 2018), each a valence offset from photoemission plus measured gaps, with up to 52% Al, which was rounded to eighths. Its mean error was 0.07 eV in a value and 0.12 eV in a change between two junctions, but nine of the ten come from one laboratory and are uncertain by 0.15 to 0.2 eV, and four are on (100), which isn't offered here since its calculated value depends by up to 0.2 eV on where the alloy's cell is cut. The barrier for holes, on which the type of alignment rests, failed its check, and the face's effect, alloys with In or more Al, other substrates and the gaps are unchecked.", "properties": {"barrier for electrons": {"bar": "met", "least_change_taken_as_resolved": "0.2 eV"}}, "failed": {"barrier for holes": "an error in a change of 0.133 eV, against a bar of 0.06 and 0.125 for predicting no change"}}, "warnings": "An alloy is one small ordered cell, the interfaces are undoped, and the atoms don't vibrate. Whether a layer could be grown, or would relax its strain, separate or take another structure, is untested.", "definitions": "The barrier for electrons is the second layer's conduction edge less the first's, and that for holes is the first's valence edge less the second's. Of the four methods, the last is the result, and the only one that the check against measurements speaks of. The substrate only sets the lattice in the plane. Strain is positive under tension, against a lattice that in an alloy is interpolated linearly between calculated ones.", "barriers_from_the_first_layer_into_the_second_eV": {"r²SCAN": {"electrons": 0.317, "holes": -0.088}, "HSE06": {"electrons": 0.385, "holes": -0.08}, "dielectric-dependent hybrid": {"electrons": 0.356, "holes": -0.164}, "that hybrid with spin–orbit coupling": {"electrons": 0.356, "holes": -0.165}}, "calculated_alignment": "staggered (type II)", "layers": [{"material": "β-Al₁.₂₅In₀.₅Ga₀.₂₅O₃", "is_an_ordered_model_of_an_alloy": true, "strains_along_the_cell_vectors_in_the_plane_percent": [0.22, -0.69], "principal_strains_in_the_plane_percent": [-1.27, 0.47], "strain_along_the_growth_percent": 0.75, "mean_bonds_A": {"In–O": 2.134, "Al–O": 1.972, "Al–O in tetrahedra": 1.783, "Ga–O in tetrahedra": 1.824}, "electronic_permittivity_r2scan": 3.33, "share_of_exact_exchange": 0.301, "orbitals_of_the_edges_r2scan": {"valence": {"O 2p": 0.969, "Al 3p": 0.019}, "conduction": {"O 2s": 0.273, "O 2p": 0.115, "In 5s": 0.261, "In 5p": 0.022, "Al 3s": 0.174, "Al 3p": 0.009, "Ga 4s": 0.144}}, "gap_eV": {"r²SCAN": 3.276, "HSE06": 4.346, "dielectric-dependent hybrid": 5.589, "that hybrid with spin–orbit coupling": 5.59}, "structure_before_relaxing_A": {"symbols": ["O", "O", "O", "O", "O", "O", "O", "O", "O", "O", "O", "O", "In", "In", "Al", "Al", "Al", "Al", "Al", "Ga"], "cell": [[5.809, 0.0, 0.0], [-2.925066, 11.899769, 0.0], [0.0, 0.0, 3.05942]], "positions": [[0.156354, 1.963462, 0.0], [2.764431, 2.05866, 0.0], [0.04208, 5.902285, 0.0], [2.841854, 5.997484, 0.0], [0.119503, 9.841109, 0.0], [2.72758, 9.936307, 0.0], [4.304387, 0.047599, 1.52971], [1.582036, 3.891225, 1.52971], [4.190113, 3.986423, 1.52971], [-1.306179, 7.913346, 1.52971], [1.301898, 8.008545, 1.52971], [-1.420453, 11.85217, 1.52971], [2.990452, 4.045922, 0.0], [-0.106518, 7.853848, 0.0], [1.356015, 1.903963, 1.52971], [1.527919, 9.995806, 1.52971], [4.354899, 1.070979, 0.0], [-1.470965, 10.82879, 0.0], [-0.008432, 4.878905, 1.52971], [2.892366, 7.020864, 1.52971]]}, "structure_after_relaxing_A": {"symbols": ["O", "O", "O", "O", "O", "O", "O", "O", "O", "O", "O", "O", "In", "In", "Al", "Al", "Al", "Al", "Al", "Ga"], "cell": [[5.809, 0.0, 0.0], [-2.925066, 11.899769, 0.0], [0.0, 0.0, 3.074886]], "positions": [[0.1511, 1.742636, 0.0], [2.724637, 1.835221, 0.0], [0.077557, 5.701297, 0.0], [2.804327, 6.116654, 0.0], [0.156726, 10.068275, 0.0], [2.720394, 10.160641, 0.0], [4.319425, 0.119323, 1.537443], [1.414501, 3.685372, 1.537443], [4.323824, 3.931328, 1.537443], [-1.394693, 8.044784, 1.537443], [1.43553, 8.239905, 1.537443], [-1.445135, 11.78812, 1.537443], [2.93513, 3.978178, 0.0], [-0.026764, 7.884474, 0.0], [1.288566, 1.720147, 1.537443], [1.572087, 10.191712, 1.537443], [4.338347, 0.999544, 0.0], [-1.460451, 10.894951, 0.0], [0.015272, 4.7797, 1.537443], [2.88896, 7.11543, 1.537443]]}}, {"material": "β-Al₀.₇₅Ga₁.₂₅O₃", "is_an_ordered_model_of_an_alloy": true, "strains_along_the_cell_vectors_in_the_plane_percent": [1.24, 1.39], "principal_strains_in_the_plane_percent": [1.22, 1.45], "strain_along_the_growth_percent": -1.25, "mean_bonds_A": {"Al–O": 1.943, "Ga–O": 1.996, "Ga–O in tetrahedra": 1.851}, "electronic_permittivity_r2scan": 3.47, "share_of_exact_exchange": 0.288, "orbitals_of_the_edges_r2scan": {"valence": {"O 2p": 0.985, "Ga 4p": 0.005}, "conduction": {"O 2s": 0.302, "O 2p": 0.054, "Al 3s": 0.13, "Ga 4s": 0.495, "Ga 4p": 0.018}}, "gap_eV": {"r²SCAN": 3.505, "HSE06": 4.651, "dielectric-dependent hybrid": 5.781, "that hybrid with spin–orbit coupling": 5.781}, "structure_before_relaxing_A": {"symbols": ["O", "O", "O", "O", "O", "O", "O", "O", "O", "O", "O", "O", "Al", "Al", "Al", "Ga", "Ga", "Ga", "Ga", "Ga"], "cell": [[5.809, 0.0, 0.0], [-2.925066, 11.899769, 0.0], [0.0, 0.0, 2.967325]], "positions": [[0.156354, 1.963462, 0.0], [2.764431, 2.05866, 0.0], [0.04208, 5.902285, 0.0], [2.841854, 5.997484, 0.0], [0.119503, 9.841109, 0.0], [2.72758, 9.936307, 0.0], [4.304387, 0.047599, 1.483662], [1.582036, 3.891225, 1.483662], [4.190113, 3.986423, 1.483662], [-1.306179, 7.913346, 1.483662], [1.301898, 8.008545, 1.483662], [-1.420453, 11.85217, 1.483662], [2.990452, 4.045922, 0.0], [-0.106518, 7.853848, 0.0], [1.356015, 1.903963, 1.483662], [1.527919, 9.995806, 1.483662], [4.354899, 1.070979, 0.0], [-1.470965, 10.82879, 0.0], [-0.008432, 4.878905, 1.483662], [2.892366, 7.020864, 1.483662]]}, "structure_after_relaxing_A": {"symbols": ["O", "O", "O", "O", "O", "O", "O", "O", "O", "O", "O", "O", "Al", "Al", "Al", "Ga", "Ga", "Ga", "Ga", "Ga"], "cell": [[5.809, 0.0, 0.0], [-2.925066, 11.899769, 0.0], [0.0, 0.0, 2.95376]], "positions": [[0.21836, 1.962715, 0.0], [2.754704, 2.111545, -0.0], [0.033759, 5.935364, -0.0], [2.833933, 5.91884, 0.0], [0.085036, 9.783703, 0.0], [2.744145, 9.946777, -0.0], [4.305986, 0.058262, 1.47688], [1.589529, 3.864084, 1.47688], [4.138182, 4.002829, 1.47688], [-1.268801, 7.844284, 1.47688], [1.271935, 7.977441, 1.47688], [-1.406892, 11.941722, 1.47688], [2.953981, 4.054633, -0.0], [-0.094406, 7.811038, 0.0], [1.396392, 1.922382, 1.47688], [1.501408, 10.006443, 1.47688], [4.375224, 1.144055, -0.0], [-1.46109, 10.853336, -0.0], [-0.026263, 4.848927, 1.47688], [2.89422, 7.009311, 1.47688]]}}], "superlattice": {"thicknesses_A": {"β-Al₀.₇₅Ga₁.₂₅O₃": 10.3, "β-Al₁.₂₅In₀.₅Ga₀.₂₅O₃": 10.8}, "atoms_held": [2, 5, 9, 12, 16, 19, 22, 25, 29, 32, 36, 39, 44, 47, 50, 53, 58, 61, 64, 67, 71, 74, 78, 81, 85, 88, 93, 96, 100, 103, 107, 110, 113, 116, 121, 124, 127, 130, 135, 138], "structure_before_relaxing_A": {"symbols": ["O", "O", "O", "O", "O", "O", "O", "O", "O", "O", "O", "O", "O", "O", "O", "O", "O", "O", "O", "O", "O", "O", "O", "O", "O", "O", "O", "O", "O", "O", "O", "O", "O", "O", "O", "O", "O", "O", "O", "O", "O", "O", "Al", "Al", "Al", "Al", "Al", "Al", "Al", "Al", "Al", "Al", "Ga", "Ga", "Ga", "Ga", "Ga", "Ga", "Ga", "Ga", "Ga", "Ga", "Ga", "Ga", "Ga", "Ga", "Ga", "Ga", "Ga", "Ga", "O", "O", "O", "O", "O", "O", "O", "O", "O", "O", "O", "O", "O", "O", "O", "O", "O", "O", "O", "O", "O", "O", "O", "O", "O", "O", "O", "O", "O", "O", "O", "O", "O", "O", "O", "O", "O", "O", "O", "O", "O", "O", "In", "In", "In", "In", "In", "In", "In", "Al", "Al", "Al", "Al", "Al", "Al", "Al", "Al", "Al", "Al", "Al", "Al", "Al", "Al", "Al", "Al", "Al", "Al", "Ga", "Ga", "Ga"], "cell": [[5.809, 0.0, 0.0], [-2.925066, 11.899769, 0.0], [0.0, 0.0, 21.100261]], "positions": [[0.21836, 1.962715, 0.0], [0.21836, 1.962715, 2.95376], [0.21836, 1.962715, 5.90752], [0.21836, 1.962715, 8.86128], [2.754704, 2.111545, 2.95376], [2.754704, 2.111545, 5.90752], [2.754704, 2.111545, 8.86128], [0.033759, 5.935364, 0.0], [0.033759, 5.935364, 2.95376], [0.033759, 5.935364, 5.90752], [0.033759, 5.935364, 8.86128], [2.833933, 5.91884, 2.95376], [2.833933, 5.91884, 5.90752], [2.833933, 5.91884, 8.86128], [0.085036, 9.783703, 0.0], [0.085036, 9.783703, 2.95376], [0.085036, 9.783703, 5.90752], [0.085036, 9.783703, 8.86128], [2.744145, 9.946777, 2.95376], [2.744145, 9.946777, 5.90752], [2.744145, 9.946777, 8.86128], [4.305986, 0.058262, 1.47688], [4.305986, 0.058262, 4.43064], [4.305986, 0.058262, 7.3844], [1.589529, 3.864084, 1.47688], [1.589529, 3.864084, 4.43064], [1.589529, 3.864084, 7.3844], [1.589529, 3.864084, 10.33816], [4.138182, 4.002829, 1.47688], [4.138182, 4.002829, 4.43064], [4.138182, 4.002829, 7.3844], [-1.268801, 7.844284, 1.47688], [-1.268801, 7.844284, 4.43064], [-1.268801, 7.844284, 7.3844], [-1.268801, 7.844284, 10.33816], [1.271935, 7.977441, 1.47688], [1.271935, 7.977441, 4.43064], [1.271935, 7.977441, 7.3844], [1.518174, 0.041953, 1.47688], [1.518174, 0.041953, 4.43064], [1.518174, 0.041953, 7.3844], [1.518174, 0.041953, 10.33816], [2.953981, 4.054633, 0.0], [2.953981, 4.054633, 2.95376], [2.953981, 4.054633, 5.90752], [2.953981, 4.054633, 8.86128], [-0.094406, 7.811038, 2.95376], [-0.094406, 7.811038, 5.90752], [-0.094406, 7.811038, 8.86128], [1.396392, 1.922382, 1.47688], [1.396392, 1.922382, 4.43064], [1.396392, 1.922382, 7.3844], [1.501408, 10.006443, 1.47688], [1.501408, 10.006443, 4.43064], [1.501408, 10.006443, 7.3844], [1.501408, 10.006443, 10.33816], [4.375224, 1.144055, 0.0], [4.375224, 1.144055, 2.95376], [4.375224, 1.144055, 5.90752], [4.375224, 1.144055, 8.86128], [-1.46109, 10.853336, 2.95376], [-1.46109, 10.853336, 5.90752], [-1.46109, 10.853336, 8.86128], [-0.026263, 4.848927, 1.47688], [-0.026263, 4.848927, 4.43064], [-0.026263, 4.848927, 7.3844], [2.89422, 7.009311, 1.47688], [2.89422, 7.009311, 4.43064], [2.89422, 7.009311, 7.3844], [2.89422, 7.009311, 10.33816], [0.1511, 1.742636, 11.875603], [0.1511, 1.742636, 14.950489], [0.1511, 1.742636, 18.025375], [2.724637, 1.835221, 11.875603], [2.724637, 1.835221, 14.950489], [2.724637, 1.835221, 18.025375], [2.724637, 1.835221, 0.0], [0.077557, 5.701297, 11.875603], [0.077557, 5.701297, 14.950489], [0.077557, 5.701297, 18.025375], [2.804327, 6.116654, 11.875603], [2.804327, 6.116654, 14.950489], [2.804327, 6.116654, 18.025375], [2.804327, 6.116654, 0.0], [0.156726, 10.068275, 11.875603], [0.156726, 10.068275, 14.950489], [0.156726, 10.068275, 18.025375], [2.720394, 10.160641, 11.875603], [2.720394, 10.160641, 14.950489], [2.720394, 10.160641, 18.025375], [2.720394, 10.160641, 0.0], [4.319425, 0.119323, 10.33816], [4.319425, 0.119323, 13.413046], [4.319425, 0.119323, 16.487932], [4.319425, 0.119323, 19.562818], [1.414501, 3.685372, 13.413046], [1.414501, 3.685372, 16.487932], [1.414501, 3.685372, 19.562818], [4.323824, 3.931328, 10.33816], [4.323824, 3.931328, 13.413046], [4.323824, 3.931328, 16.487932], [4.323824, 3.931328, 19.562818], [-1.394693, 8.044784, 13.413046], [-1.394693, 8.044784, 16.487932], [-1.394693, 8.044784, 19.562818], [1.43553, 8.239905, 10.33816], [1.43553, 8.239905, 13.413046], [1.43553, 8.239905, 16.487932], [1.43553, 8.239905, 19.562818], [-1.445135, 11.78812, 13.413046], [-1.445135, 11.78812, 16.487932], [-1.445135, 11.78812, 19.562818], [2.93513, 3.978178, 11.875603], [2.93513, 3.978178, 14.950489], [2.93513, 3.978178, 18.025375], [-0.026764, 7.884474, 11.875603], [-0.026764, 7.884474, 14.950489], [-0.026764, 7.884474, 18.025375], [-0.026764, 7.884474, 0.0], [1.288566, 1.720147, 10.33816], [1.288566, 1.720147, 13.413046], [1.288566, 1.720147, 16.487932], [1.288566, 1.720147, 19.562818], [1.572087, 10.191712, 13.413046], [1.572087, 10.191712, 16.487932], [1.572087, 10.191712, 19.562818], [4.338347, 0.999544, 11.875603], [4.338347, 0.999544, 14.950489], [4.338347, 0.999544, 18.025375], [-1.460451, 10.894951, 11.875603], [-1.460451, 10.894951, 14.950489], [-1.460451, 10.894951, 18.025375], [-1.460451, 10.894951, 0.0], [0.015272, 4.7797, 10.33816], [0.015272, 4.7797, 13.413046], [0.015272, 4.7797, 16.487932], [0.015272, 4.7797, 19.562818], [2.88896, 7.11543, 13.413046], [2.88896, 7.11543, 16.487932], [2.88896, 7.11543, 19.562818]]}, "structure_after_relaxing_A": {"symbols": ["O", "O", "O", "O", "O", "O", "O", "O", "O", "O", "O", "O", "O", "O", "O", "O", "O", "O", "O", "O", "O", "O", "O", "O", "O", "O", "O", "O", "O", "O", "O", "O", "O", "O", "O", "O", "O", "O", "O", "O", "O", "O", "Al", "Al", "Al", "Al", "Al", "Al", "Al", "Al", "Al", "Al", "Ga", "Ga", "Ga", "Ga", "Ga", "Ga", "Ga", "Ga", "Ga", "Ga", "Ga", "Ga", "Ga", "Ga", "Ga", "Ga", "Ga", "Ga", "O", "O", "O", "O", "O", "O", "O", "O", "O", "O", "O", "O", "O", "O", "O", "O", "O", "O", "O", "O", "O", "O", "O", "O", "O", "O", "O", "O", "O", "O", "O", "O", "O", "O", "O", "O", "O", "O", "O", "O", "O", "O", "In", "In", "In", "In", "In", "In", "In", "Al", "Al", "Al", "Al", "Al", "Al", "Al", "Al", "Al", "Al", "Al", "Al", "Al", "Al", "Al", "Al", "Al", "Al", "Ga", "Ga", "Ga"], "cell": [[5.809, 0.0, 0.0], [-2.925066, 11.899769, 0.0], [0.0, 0.0, 21.100261]], "positions": [[0.224625, 1.881959, -0.054548], [0.230723, 1.948353, 2.933157], [0.21836, 1.962715, 5.90752], [0.234134, 1.885618, 8.880519], [2.752326, 2.094046, 2.953399], [2.754704, 2.111545, 5.90752], [2.753319, 2.08841, 8.864459], [0.05208, 5.753664, -0.115531], [0.034015, 5.919444, 2.919697], [0.033759, 5.935364, 5.90752], [0.057914, 5.930982, 8.940276], [2.802117, 5.874761, 2.981918], [2.833933, 5.91884, 5.90752], [2.814177, 5.895178, 8.856001], [0.124053, 10.027173, -0.087528], [0.09564, 9.803765, 2.949458], [0.085036, 9.783703, 5.90752], [0.098346, 9.819037, 8.849631], [2.74058, 10.013023, 2.941919], [2.744145, 9.946777, 5.90752], [2.728438, 10.013628, 8.891335], [4.3059, 0.100506, 1.45181], [4.305986, 0.058262, 4.43064], [4.303108, 0.074065, 7.39514], [1.588357, 3.824296, 1.459025], [1.589529, 3.864084, 4.43064], [1.585724, 3.858704, 7.380915], [1.488633, 3.805632, 10.252686], [4.115861, 3.988135, 1.4962], [4.138182, 4.002829, 4.43064], [4.148333, 4.011867, 7.351681], [-1.379706, 7.877811, 1.671024], [-1.268801, 7.844284, 4.43064], [-1.266239, 7.828496, 7.357236], [-1.334831, 7.928089, 10.147022], [1.343904, 8.034905, 1.594806], [1.271935, 7.977441, 4.43064], [1.275878, 7.975606, 7.371749], [1.514632, 0.001118, 1.392802], [1.518174, 0.041953, 4.43064], [1.524219, 0.028778, 7.394383], [1.498217, -0.034055, 10.437905], [2.939562, 3.994826, 0.029459], [2.945376, 4.021895, 2.972286], [2.953981, 4.054633, 5.90752], [2.955169, 4.017013, 8.799976], [-0.084799, 7.83119, 3.0105], [-0.094406, 7.811038, 5.90752], [-0.068647, 7.847887, 8.791635], [1.393808, 1.871653, 1.437943], [1.396392, 1.922382, 4.43064], [1.392895, 1.897377, 7.393816], [1.561099, 10.086623, 1.424612], [1.501408, 10.006443, 4.43064], [1.503123, 10.040133, 7.399439], [1.544822, 10.103651, 10.415899], [4.364025, 1.114325, -0.077446], [4.382031, 1.143152, 2.94948], [4.375224, 1.144055, 5.90752], [4.369549, 1.133225, 8.896542], [-1.44207, 10.872541, 2.926116], [-1.46109, 10.853336, 5.90752], [-1.451197, 10.86268, 8.897071], [-0.033553, 4.791088, 1.456077], [-0.026263, 4.848927, 4.43064], [-0.021759, 4.873471, 7.412888], [2.865075, 6.950092, 1.514107], [2.89422, 7.009311, 4.43064], [2.895269, 7.000847, 7.380274], [2.888875, 7.05606, 10.273469], [0.153468, 1.826356, 11.896191], [0.1511, 1.742636, 14.950489], [0.148402, 1.806794, 18.022672], [2.739945, 1.900411, 11.874756], [2.724637, 1.835221, 14.950489], [2.733866, 1.865453, 18.027265], [2.746017, 2.067315, -0.035876], [0.040416, 5.656499, 11.896078], [0.077557, 5.701297, 14.950489], [0.014179, 5.650739, 18.03548], [2.825042, 6.157369, 11.877233], [2.804327, 6.116654, 14.950489], [2.758526, 6.105993, 18.003498], [2.814865, 5.919949, -0.029801], [0.12766, 10.016694, 11.92008], [0.156726, 10.068275, 14.950489], [0.15522, 10.045062, 18.023236], [2.757802, 10.092557, 11.955795], [2.720394, 10.160641, 14.950489], [2.730829, 10.152213, 18.002351], [2.765395, 10.10734, -0.115169], [4.309742, 0.119086, 10.425369], [4.320857, 0.11372, 13.414736], [4.319425, 0.119323, 16.487932], [4.323233, 0.094711, 19.492976], [1.437683, 3.70071, 13.408456], [1.414501, 3.685372, 16.487932], [1.485374, 3.761598, 19.645382], [4.255152, 4.003793, 10.147254], [4.319822, 3.90658, 13.399623], [4.323824, 3.931328, 16.487932], [4.211444, 3.96132, 19.754833], [-1.386781, 8.03703, 13.397937], [-1.394693, 8.044784, 16.487932], [-1.452703, 7.990298, 19.559944], [1.334144, 8.067604, 10.217033], [1.403941, 8.223291, 13.393622], [1.43553, 8.239905, 16.487932], [1.412678, 8.189535, 19.574669], [-1.438688, 11.819259, 13.429472], [-1.445135, 11.78812, 16.487932], [-1.425313, 11.854606, 19.519485], [2.973945, 4.047738, 11.816532], [2.93513, 3.978178, 14.950489], [2.958382, 4.00571, 18.068532], [-0.077465, 7.818618, 11.810073], [-0.026764, 7.884474, 14.950489], [-0.044822, 7.839573, 18.045501], [-0.111795, 7.860192, 0.029633], [1.350247, 1.831042, 10.397344], [1.302871, 1.761457, 13.431027], [1.288566, 1.720147, 16.487932], [1.347192, 1.808714, 19.526947], [1.553514, 10.165071, 13.442653], [1.572087, 10.191712, 16.487932], [1.563146, 10.148335, 19.502332], [4.350828, 1.053367, 11.92036], [4.338347, 0.999544, 14.950489], [4.349445, 1.026581, 18.000394], [-1.457123, 10.897523, 11.924845], [-1.460451, 10.894951, 14.950489], [-1.452947, 10.890437, 18.016929], [-1.455389, 10.922659, -0.084232], [-0.000911, 4.816534, 10.320716], [0.014557, 4.759344, 13.428039], [0.015272, 4.7797, 16.487932], [-0.0257, 4.724774, 19.570811], [2.878521, 7.134477, 13.420215], [2.88896, 7.11543, 16.487932], [2.843902, 7.021394, 19.593051]]}}, "run_times": ["r²SCAN relaxation of a strained layer in the DFT code (20 atoms): 27 s on 16 vCPUs (AMD EPYC).", "r²SCAN bands and permittivity of a strained layer in the DFT code (20 atoms): 106 s on 16 vCPUs (AMD EPYC).", "r²SCAN, HSE06, dielectric-dependent hybrid and spin–orbit levels of a strained layer in the DFT code (20 atoms): 103 s on 16 vCPUs (AMD EPYC).", "r²SCAN relaxation of a strained layer in the DFT code (20 atoms): 41 s on 16 vCPUs (AMD EPYC).", "r²SCAN bands and permittivity of a strained layer in the DFT code (20 atoms): 255 s on 16 vCPUs (AMD EPYC).", "r²SCAN, HSE06, dielectric-dependent hybrid and spin–orbit levels of a strained layer in the DFT code (20 atoms): 111 s on 16 vCPUs (Intel Xeon).", "r²SCAN relaxation of the superlattice (140 atoms): 170 s on 16 vCPUs (Intel Xeon)."]}